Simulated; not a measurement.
{"formula": "Cu7Zn2Ga2", "space_group": "Imm2", "property": "electric field gradients and quadrupole couplings", "method": {"name": "r²SCAN", "program": "dft", "known_error": "In our tests on 74 crystals, 83 quadrupole couplings of various elements lay typically 10% from the measured ones, and within 25% four times in five, though small ones can be far off."}, "notes": ["The gradients are for atoms at rest. Vzz is the tensor's principal value of largest size. A coupling is the size of eQVzz/h, for the isotope's tabulated quadrupole moment Q (Stone, IAEA, INDC(NDS)-0833, 2021). A site's number counts its element's sites in the structure's order."], "caution": "Some of these results are doubtful; see the notes after them.", "values": {"sites": {"Cu1": {"Vzz_1e21_V_per_m2": 1.03, "asymmetry": 0.03, "Vzz_axis": "along c (towards a neighbouring Zn)", "isotope": "63Cu", "quadrupole_coupling_size_MHz": 5.5, "highest_NQR_line_MHz": 2.75}, "Cu2": {"Vzz_1e21_V_per_m2": -1.04, "asymmetry": 0.14, "Vzz_axis": "towards a neighbouring Cu", "isotope": "63Cu", "quadrupole_coupling_size_MHz": 5.54, "highest_NQR_line_MHz": 2.78}, "Cu3": {"Vzz_1e21_V_per_m2": 1.89, "asymmetry": 0.61, "Vzz_axis": "towards a neighbouring Ga", "isotope": "63Cu", "quadrupole_coupling_size_MHz": 10.1, "highest_NQR_line_MHz": 5.33}, "Cu4": {"Vzz_1e21_V_per_m2": -2.21, "asymmetry": 0.52, "Vzz_axis": "towards a neighbouring Zn", "isotope": "63Cu", "quadrupole_coupling_size_MHz": 11.7, "highest_NQR_line_MHz": 6.13}, "Zn1": {"Vzz_1e21_V_per_m2": 1.07, "asymmetry": 0.82, "isotope": "67Zn", "quadrupole_coupling_size_MHz": 3.17, "highest_NQR_line_MHz": 0.863}, "Zn2": {"Vzz_1e21_V_per_m2": -2.62, "asymmetry": 0.03, "isotope": "67Zn", "quadrupole_coupling_size_MHz": 7.73, "highest_NQR_line_MHz": 2.32}, "Ga": {"Vzz_1e21_V_per_m2": -4.69, "asymmetry": 0.85, "isotope": "69Ga", "quadrupole_coupling_size_MHz": 19.4, "highest_NQR_line_MHz": 10.8}}}, "structure": {"cell": {"a": 3.987, "b": 11.001, "c": 6.395}, "sites": [["Cu", "2a", 0, 0, 0], ["Cu", "4d", 0, 0.153, 0.2904], ["Cu", "4d", 0, 0.3506, 0.5104], ["Cu", "4d", 0, 0.3583, 0.0987], ["Zn", "2a", 0, 0, 0.5897], ["Zn", "2b", 0, 0.5, 0.7944], ["Ga", "4d", 0, 0.2031, 0.8102]], "relaxed_in": "r²SCAN", "starting_structure": "a calculated one from the Alexandria database"}, "ground_state": {"method": "r²SCAN", "program": "dft", "energy_above_hull_meV_per_atom": 70, "magnetic_order": "none"}, "notes_on_the_results": {"notes": ["At Cu2, a coarser mesh of k-points changes the gradient by 5%.", "By Löwdin's projections, Cu2's d orbitals hold 9.77 electrons, and dxy + dx²−y² − (dxz + dyz)/2 − dz² is −0.01, with z along the axis of Vzz; Cu3's d orbitals hold 9.76 electrons, and dxy + dx²−y² − (dxz + dyz)/2 − dz² is −0.02, with z along the axis of Vzz; Cu4's d orbitals hold 9.77 electrons, and dxy + dx²−y² − (dxz + dyz)/2 − dz² is 0.00, with z along the axis of Vzz. These counts move charge from anions to cations, so they compare only between sites with like neighbours, and to about 0.03 electron. A positive imbalance makes Vzz more positive, but uneven p orbitals, which aren't counted, often outweigh it.", "At Zn1, Zn2 and Ga, a coarser mesh of k-points may change the gradient by up to a quarter, or by 0.04 × 10²¹ V/m² where it is small.", "Where the asymmetry is near 1, Vzz's sign and axis say little."]}, "run_times": {"this_property": ["r²SCAN single point with electric field gradients (11 atoms, 1,296 k-points): 55 s on 16 vCPUs (Intel Xeon).", "r²SCAN single point with electric field gradients (11 atoms, 648 k-points): 2.4 min on 4 vCPUs (Intel Xeon).", "r²SCAN single point (11 atoms, 648 k-points): 2.5 min on 4 vCPUs (Intel Xeon).", "Together these used 34 vCPU-minutes."]}}